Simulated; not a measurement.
{"formula": "BiZn2O2(PO4)", "space_group": "Pnma", "property": "orbital make-up of the electronic states", "method": {"name": "r²SCAN, with Löwdin's projections of the states", "program": "our DFT code", "known_error": "In our tests on 61 crystals, our DFT code and VASP agreed within 0.05 eV on a centre and 1 point on a share nine times in ten, but another choice of orbitals often changes a share by 10 to 60% of itself, and typically moves a centre by 0.1 eV, or by 0.3 for an early metal's d and 0.7 for a metal's p."}, "notes": ["Our DFT code projects the states on free atoms' orbitals, made orthogonal by Löwdin's method, and our own script averages over energy, so counts and shares are approximate.", "A shell's centre is the mean energy of the middle 80% of its filled states, over all its element's atoms, and its marks are the means around their 10% and 90% points. Its count includes its share of the bonds, so a formally empty shell has one too.", "What a shell has below the lowest energy that is counted, as in the 2s bands of N, O and F, is left out, so its count can be short.", "In our tests against measurement (in arXiv:1505.05245 and arXiv:2007.11150), r²SCAN put the d states of Zn and Cd 1.6 to 3.2 eV too high.", "Energies are from the valence-band top, and states are counted down to −12 eV, or −17 for Bi 6s and Zn 3d. A shell may have gaps between its marks, so its centre is a mean and needn't be a level. Weight in a distant band can pull a mark far out, and the centre too.", "The shares of the highest filled and the lowest empty state are means over any states that are degenerate with them. Those within 0.3 eV can differ, since a flatter band nearby can outweigh that state.", "The rest of the states lies in shells that aren't named, such as most elements' outer s, or in no orbital, as between the atoms. Most metals' empty p shells aren't projected on, so their neighbours' counts and shares take in part of that weight.", "These states are calculated without spin–orbit coupling, which would split Bi 6p.", "The remaining notes are on the crystal's structure and ground state.", "With spin–orbit coupling a gap in r²SCAN is usually too narrow, so it needn't be nearer the real one than the gap without."], "caution": "The crystal's structure or ground state is in some doubt; see the notes after the results.", "structure": {"cell": {"a": 11.909, "b": 5.282, "c": 7.805}, "sites": [["Bi", "4c", 0.0994, 0.25, 0.0137], ["Zn", "4c", 0.3983, 0.25, 0.1938], ["Zn", "4c", 0.4083, 0.25, 0.7996], ["P", "4c", 0.1984, 0.25, 0.4744], ["O", "4c", 0.2449, 0.25, 0.2907], ["O", "4c", 0.293, 0.25, 0.6062], ["O", "8d", 0.0057, 0.5027, 0.8277], ["O", "8d", 0.1259, 0.0067, 0.494]], "relaxed_in": "r²SCAN", "starting_structure": "a calculated one from the Materials Project"}, "values": {"filled_shells": {"Bi 6s": {"electrons_per_atom": 1.7, "centre_eV": -8.4, "lower_mark_eV": -10.3, "upper_mark_eV": -1.5}, "Bi 6p": {"electrons_per_atom": 1.4, "centre_eV": -3.54, "lower_mark_eV": -5.9, "upper_mark_eV": -1.1}, "Zn 3d": {"electrons_per_atom": 9.9, "centre_eV": -4.68, "lower_mark_eV": -5.9, "upper_mark_eV": -2.7}, "P 3p": {"electrons_per_atom": 1.0, "centre_eV": -5.91, "lower_mark_eV": -7.2, "upper_mark_eV": -3.2}, "O 2p": {"electrons_per_atom": 5.1, "centre_eV": -3.43, "lower_mark_eV": -7.2, "upper_mark_eV": -1.0}}, "shares_within_0.3_eV_of_the_valence_band_top_percent": {"O 2p": 81, "Zn 3d": 17, "the rest": 2}, "shares_within_0.3_eV_of_the_conduction_band_bottom_percent": {"Bi 6p": 57, "O 2p": 9, "Bi 6s": 2, "P 3p": 1, "the rest": 32}, "shares_of_the_highest_filled_state_percent": {"O 2p": 83, "Zn 3d": 16, "the rest": 1}, "shares_of_the_lowest_empty_state_percent": {"Bi 6p": 58, "O 2p": 6, "Bi 6s": 1, "P 3p": 1, "the rest": 34}}, "ground_state": {"method": "r²SCAN", "program": "our DFT code", "energy_above_hull_meV_per_atom": 11, "magnetic_order": "none"}, "notes_on_the_results": {"notes": ["The remaining notes are on the crystal's structure and ground state.", "The ground state's band edges weren't searched for again with spin–orbit coupling, so its gap with that may be too wide.", "Without spin–orbit coupling, a wide gap in r²SCAN of an oxide of Bi is typically within about 10% of the measured edge of absorption."]}, "run_times": {"this_property": ["Our DFT code, r²SCAN single point with density of states (40 atoms, 60 k-points, 385-point k-mesh for the density of states): 50 s on 16 vCPUs (AMD EPYC)."]}}